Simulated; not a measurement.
{"formula": "SiP2", "space_group": "Pa-3", "property": "optical response and colour of a metal", "method": {"name": "r²SCAN", "program": "dft", "known_error": "In our tests on 21 metals, its reflectance near 633 nm missed the measured one by 4 percentage points in the median, but by 19 to 28 in copper, TiN and AuAl₂, and in an earlier test by 38 in VN."}, "notes": ["The spectrum is that of independent particles, without local fields or spin–orbit coupling. The free electrons' damping isn't calculated, but taken as 0.1 eV. The transitions between bands are smeared by 0.1 eV, and their lifetimes, which would smooth peaks and dips, are left out.", "A reflectance is a flat surface's at normal incidence, and the colour is that of its mirror reflection in daylight. They and ε are means over polarisations. The film is free-standing and has that mean ε, and the sunlight is AM1.5G. The sphere is far smaller than the wavelength, and a value for a range is a mean over photon energy.", "The lowest plasmon is taken as the first energy at which ε₁ rises through zero with an ε₂ under 2, or under 5 if that zero is sharp. The strongest peak of energy loss can lie far higher.", "The remaining notes are on the crystal's structure and ground state.", "A real form can lie above another if it is made at high pressure or temperature. DFT can also misrank two forms, as r²SCAN puts rutile above anatase, and hcp Co above bcc."], "caution": "The crystal's structure or ground state is in some doubt; see the notes after the results.", "values": {"unscreened_plasma_energy_of_free_electrons_eV": 2.8, "lowest_plasmon_eV": 0.64, "interband_onset_eV": null, "width_of_clear_window_above_plasmon_eV": 0.96, "reflectance_percent": {"450 nm": 51, "550 nm": 48, "633 nm": 48, "650 nm": 48}, "permittivity_at_633_nm": {"ε1": 29, "ε2": 9.1}, "interband_ε2": {"0.5 eV": 0.79, "0.75 eV": 0.25, "1 eV": 0.4, "1.25 eV": 0.22, "1.5 eV": 0.38, "2 eV": 11, "3 eV": 22, "5 eV": 21}, "colour_CIELAB": {"L*": 75, "a*": 0, "b*": -2, "C*": 2}, "sunlight_absorbed_by_an_opaque_piece_percent": 56, "daylight_through_a_10_nm_film_percent": 21, "absorption_of_a_small_sphere_in_water_um2_per_um3": {"400 to 700 nm": 4.3, "700 to 1350 nm": 0.33}, "mean_interband_ε2_from_800_to_2500_nm": 0.33}, "structure": {"cell": {"a": 5.725}, "sites": [["Si", "4a", 0, 0, 0], ["P", "8c", 0.3914, 0.3914, 0.3914]], "relaxed_in": "r²SCAN", "starting_structure": "a measured one from the Crystallography Open Database"}, "ground_state": {"method": "r²SCAN", "program": "dft", "energy_above_hull_meV_per_atom": 14, "magnetic_order": "none"}, "notes_on_the_results": {"notes": ["With the transitions between bands, the lowest plasmon lies at 0.64 eV, where the mean ε₁ rises through zero and ε₂, with the free electrons' part, is 3.2. With such a loss a zero counts only if its width is under a fifth of its energy, and this one's width is 0.10 eV, which depends on the assumed damping.", "Up to 8 eV, the mean ε₂ of the transitions between bands has a local peak of 30 at 4.5 eV. It is already over 1 at 0.3 eV, the lowest energy that is looked at, so no onset is given. But it falls under 1 higher up. Counting only energies below 5 eV, it stays there longest from 0.47 eV, and that stretch ends at 1.61 eV. It stays under 1 from the plasmon up to 1.61 eV, which is a clear window of 0.96 eV.", "Between 0.5 and 5 eV, a small sphere of it in water absorbs with its most prominent peak at 0.60 eV, where its cross-section for each volume is 16 μm² per μm³ and ε is −3.0 + 4.0i. By 5 eV that cross-section has risen further, to 25. The sphere's plasmon needs ε₁ near −3.5 and a small ε₂.", "The remaining notes are on the crystal's structure and ground state.", "The crystal lies 14 meV per atom above another structure of this formula, one from the Materials Project in space group Pbam, whose strongest bonds, judged by their lengths, form layers."]}, "run_times": {"this_property": ["r²SCAN single point with independent-particle optics (12 atoms, 432 k-points, 57 empty bands): 3.8 min on 4 vCPUs (Intel Xeon)."]}}